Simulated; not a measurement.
{"material": "amorphous Si₀.₅Zr₀.₅O₁.₂₂N₀.₅₂ on GaN", "family": "amorphous insulators on GaN and silicon carbide", "design": {"channel": "GaN", "host": "Zr", "guest": "Si", "share": 0.5, "nitrogen": 0.3}, "what": "one periodic stack of amorphous Si₀.₅Zr₀.₅O₁.₂₂N₀.₅₂ and GaN(0001), with two interfaces", "formula": "Ga120Zr21H18N144O57Si21", "method": "Quenched from the melt with the learned potential PET-MAD, and partly relaxed in r²SCAN with the channel's inner planes held. The barriers use this stack's line-up, HSE06 edges for the channel, and dielectric-dependent PBE0 edges for the vibrating glass. The channel is two mirrored halves, whose backs are capped with hydrogen and face each other across a gap.", "check_against_measurements": {"summary": "Barriers for holes were compared with 18 photoemission values from three groups, mostly of simple oxides on GaN. A change of insulator within one group's values was 0.63 eV off, against 1.03 eV for predicting no change, but among the metal oxides alone it was hardly better than predicting no change. Barriers for electrons failed the same check (1.6 eV off, no better than no change), and oxynitrides, the interface's own dipole and the other properties are unchecked.", "properties": {"barrier for holes": {"bar": "missed, with an error in a change of 0.63 eV, where 0.5 was allowed and predicting no change gives 1.03", "least_change_taken_as_resolved": "0.65 eV"}}, "failed": {"barrier for electrons": "an error in a change of 1.63 eV, against a bar of 0.50 and 1.60 for predicting no change"}}, "known_limit": "Against 12 measured cases on GaN and SiC, ten of this method's conduction edges were within about 0.8 eV, as often high as low. MgO's was about 3 eV too low, and that of an oxide of Al and Ti 1.5 eV too high. So a change in the barrier for electrons between insulators was no better than predicting none.", "caveats": ["By our own rule, a cell is partly crystallised if its cations' strongest Bragg peak is over half a perfect crystal's. Glassy ones have 0.15 to 0.4 of it, and some lie between.", "The hybrid's gaps of these glasses can miss those of real films by about 2 eV either way. Silica's is 9.9 eV against a measured 8.9 (Afanas'ev and Stesmans, 2000), and MgO's barriers on GaN are 2.3 eV for holes and 0.1 for electrons, against a measured 1.2 and 2.8 (Supardan and colleagues, 2019)."], "against_photoemission": "This very pair wasn't compared. In the check's SiO₂ on GaN, the barrier for holes is within 0.1 eV of the median of 2 series of measurements (whose values span 1.2 eV). In the check's ZrO₂ on GaN, the insulator's conduction edge over the channel's valence edge is 0.32 eV below one group's measured value, and the barrier for holes is 0.75 eV above one group's measured value. Nitrogen moves the valence edge, and this design may miss by another amount.", "quench_ps": 13.8, "partly_crystallised": false, "strongest_bragg_peak_of_the_cations": 0.207, "barriers_ev": {"electrons": 1.711, "holes": 0.006}, "r2scan_gap_at_one_k_point_ev": 1.506, "largest_force_left_ev_angstrom": 0.049, "structure_from_learned_potential": {"lattice_angstrom": [[9.567, 5.524, 0.0], [-9.567, 5.524, 0.0], [0.0, 0.0, 45.885]], "sites_fractional": [["Ga", 0.0006, 0.4979, 0.6121], ["Ga", 0.1716, 0.8337, 0.614], ["Ga", 0.0103, 0.0011, 0.6128], ["Ga", 0.1708, 0.3345, 0.6125], ["Ga", 0.3369, 0.6668, 0.611], ["Ga", 0.346, 0.1703, 0.6113], ["Ga", 0.5008, 0.4986, 0.615], ["Ga", 0.672, 0.8452, 0.6139], ["Ga", 0.4991, 0.9974, 0.6031], ["Ga", 0.676, 0.3289, 0.6112], ["Ga", 0.8294, 0.6661, 0.6116], ["Ga", 0.8367, 0.1637, 0.6024], ["N", 0.1674, 0.6658, 0.5985], ["N", 0.3309, 0.0007, 0.5958], ["N", 0.1762, 0.1704, 0.599], ["N", 0.3356, 0.4993, 0.5986], ["N", 0.5034, 0.8298, 0.5957], ["N", 0.5109, 0.3368, 0.5986], ["N", 0.662, 0.671, 0.5989], ["N", 0.8442, 0.9996, 0.5964], ["N", 0.6702, 0.1635, 0.5936], ["N", 0.8361, 0.5004, 0.5981], ["N", 0.0034, 0.8312, 0.599], ["N", 0.0043, 0.3326, 0.5967], ["Ga", 0.1669, 0.6673, 0.5555], ["Ga", 0.3305, 0.9999, 0.5538], ["Ga", 0.1676, 0.1672, 0.5555], ["Ga", 0.3344, 0.5, 0.5555], ["Ga", 0.5008, 0.8307, 0.5538], ["Ga", 0.5017, 0.3347, 0.5554], ["Ga", 0.6651, 0.6671, 0.5561], ["Ga", 0.8341, 0.9968, 0.5538], ["Ga", 0.6666, 0.1675, 0.5519], ["Ga", 0.8339, 0.5006, 0.5552], ["Ga", 0.0007, 0.8327, 0.5558], ["Ga", 0.0029, 0.3356, 0.5538], ["N", 0.0, 0.5, 0.5409], ["N", 0.1667, 0.8333, 0.5409], ["N", 0.0, 0.0, 0.5409], ["N", 0.1667, 0.3333, 0.5409], ["N", 0.3333, 0.6667, 0.5409], ["N", 0.3333, 0.1667, 0.5409], ["N", 0.5, 0.5, 0.5409], ["N", 0.6667, 0.8333, 0.5409], ["N", 0.5, 0.0, 0.5409], ["N", 0.6667, 0.3333, 0.5409], ["N", 0.8333, 0.6667, 0.5409], ["N", 0.8333, 0.1667, 0.5409], ["Ga", 0.0, 0.5, 0.4983], ["Ga", 0.1667, 0.8333, 0.4983], ["Ga", 0.0, 0.0, 0.4983], ["Ga", 0.1667, 0.3333, 0.4983], ["Ga", 0.3333, 0.6667, 0.4983], ["Ga", 0.3333, 0.1667, 0.4983], ["Ga", 0.5, 0.5, 0.4983], ["Ga", 0.6667, 0.8333, 0.4983], ["Ga", 0.5, 0.0, 0.4983], ["Ga", 0.6667, 0.3333, 0.4983], ["Ga", 0.8333, 0.6667, 0.4983], ["Ga", 0.8333, 0.1667, 0.4983], ["N", 0.1667, 0.6667, 0.4843], ["N", 0.3333, 1.0, 0.4843], ["N", 0.1667, 0.1667, 0.4843], ["N", 0.3333, 0.5, 0.4843], ["N", 0.5, 0.8333, 0.4843], ["N", 0.5, 0.3333, 0.4843], ["N", 0.6667, 0.6667, 0.4843], ["N", 0.8333, 1.0, 0.4843], ["N", 0.6667, 0.1667, 0.4843], ["N", 0.8333, 0.5, 0.4843], ["N", 0.0, 0.8333, 0.4843], ["N", 1.0, 0.3333, 0.4843], ["Ga", 0.1667, 0.6667, 0.4417], ["Ga", 0.3333, 1.0, 0.4417], ["Ga", 0.1667, 0.1667, 0.4417], ["Ga", 0.3333, 0.5, 0.4417], ["Ga", 0.5, 0.8333, 0.4417], ["Ga", 0.5, 0.3333, 0.4417], ["Ga", 0.6667, 0.6667, 0.4417], ["Ga", 0.8333, 1.0, 0.4417], ["Ga", 0.6667, 0.1667, 0.4417], ["Ga", 0.8333, 0.5, 0.4417], ["Ga", 0.0, 0.8333, 0.4417], ["Ga", 1.0, 0.3333, 0.4417], ["N", 0.0, 0.5, 0.4277], ["N", 0.1667, 0.8333, 0.4277], ["N", 0.0, 0.0, 0.4277], ["N", 0.1667, 0.3333, 0.4277], ["N", 0.3333, 0.6667, 0.4277], ["N", 0.3333, 0.1667, 0.4277], ["N", 0.5, 0.5, 0.4277], ["N", 0.6667, 0.8333, 0.4277], ["N", 0.5, 0.0, 0.4277], ["N", 0.6667, 0.3333, 0.4277], ["N", 0.8333, 0.6667, 0.4277], ["N", 0.8333, 0.1667, 0.4277], ["Ga", 0.0, 0.5, 0.3851], ["Ga", 0.1667, 0.8333, 0.3851], ["Ga", 0.0, 0.0, 0.3851], ["Ga", 0.1667, 0.3333, 0.3851], ["Ga", 0.3333, 0.6667, 0.3851], ["Ga", 0.3333, 0.1667, 0.3851], ["Ga", 0.5, 0.5, 0.3851], ["Ga", 0.6667, 0.8333, 0.3851], ["Ga", 0.5, 0.0, 0.3851], ["Ga", 0.6667, 0.3333, 0.3851], ["Ga", 0.8333, 0.6667, 0.3851], ["Ga", 0.8333, 0.1667, 0.3851], ["N", 0.1667, 0.6667, 0.3711], ["N", 0.3333, 1.0, 0.3711], ["N", 0.1667, 0.1667, 0.3711], ["N", 0.3333, 0.5, 0.3711], ["N", 0.5, 0.8333, 0.3711], ["N", 0.5, 0.3333, 0.3711], ["N", 0.6667, 0.6667, 0.3711], ["N", 0.8333, 1.0, 0.3711], ["N", 0.6667, 0.1667, 0.3711], ["N", 0.8333, 0.5, 0.3711], ["N", 0.0, 0.8333, 0.3711], ["N", 1.0, 0.3333, 0.3711], ["H", 0.3333, 1.0, 0.3489], ["H", 0.1667, 0.1667, 0.3489], ["H", 0.3333, 0.5, 0.3489], ["H", 0.5, 0.8333, 0.3489], ["H", 0.6667, 0.6667, 0.3489], ["H", 0.6667, 0.1667, 0.3489], ["H", 0.8333, 0.5, 0.3489], ["H", 0.0, 0.8333, 0.3489], ["H", 1.0, 0.3333, 0.3489], ["Ga", 0.9978, 0.507, 0.9984], ["Ga", 0.1598, 0.834, 0.9999], ["Ga", 0.0025, 0.0067, 0.0037], ["Ga", 0.1622, 0.34, 0.9996], ["Ga", 0.3374, 0.6742, 0.9981], ["Ga", 0.3328, 0.1728, 0.0004], ["Ga", 0.5007, 0.5042, 0.0006], ["Ga", 0.6739, 0.8363, 0.9992], ["Ga", 0.4927, 0.0102, 0.9971], ["Ga", 0.67, 0.3376, 0.9996], ["Ga", 0.8317, 0.6682, 0.006], ["Ga", 0.8234, 0.1605, 0.0002], ["N", 0.1697, 0.6699, 0.0131], ["N", 0.3264, 0.0009, 0.0137], ["N", 0.1702, 0.1785, 0.0145], ["N", 0.3327, 0.5048, 0.0131], ["N", 0.5051, 0.843, 0.011], ["N", 0.5033, 0.3392, 0.0136], ["N", 0.6639, 0.6698, 0.0153], ["N", 0.831, 0.0008, 0.0158], ["N", 0.6611, 0.1667, 0.0138], ["N", 0.8346, 0.5011, 0.0157], ["N", 0.9986, 0.8379, 0.0162], ["N", 0.9917, 0.3336, 0.0121], ["Ga", 0.1673, 0.6669, 0.0559], ["Ga", 0.3328, 0.9998, 0.0562], ["Ga", 0.1682, 0.1692, 0.0569], ["Ga", 0.3331, 0.5008, 0.0561], ["Ga", 0.5012, 0.8355, 0.0552], ["Ga", 0.5011, 0.3343, 0.0563], ["Ga", 0.6655, 0.6673, 0.0575], ["Ga", 0.8324, 0.9997, 0.0574], ["Ga", 0.6655, 0.1661, 0.0562], ["Ga", 0.8337, 0.4985, 0.0574], ["Ga", 0.001, 0.8345, 0.0579], ["Ga", 0.9984, 0.3331, 0.0558], ["N", 0.0, 0.5, 0.0706], ["N", 0.1667, 0.8333, 0.0706], ["N", 0.0, 0.0, 0.0706], ["N", 0.1667, 0.3333, 0.0706], ["N", 0.3333, 0.6667, 0.0706], ["N", 0.3333, 0.1667, 0.0706], ["N", 0.5, 0.5, 0.0706], ["N", 0.6667, 0.8333, 0.0706], ["N", 0.5, 0.0, 0.0706], ["N", 0.6667, 0.3333, 0.0706], ["N", 0.8333, 0.6667, 0.0706], ["N", 0.8333, 0.1667, 0.0706], ["Ga", 0.0, 0.5, 0.1132], ["Ga", 0.1667, 0.8333, 0.1132], ["Ga", 0.0, 0.0, 0.1132], ["Ga", 0.1667, 0.3333, 0.1132], ["Ga", 0.3333, 0.6667, 0.1132], ["Ga", 0.3333, 0.1667, 0.1132], ["Ga", 0.5, 0.5, 0.1132], ["Ga", 0.6667, 0.8333, 0.1132], ["Ga", 0.5, 0.0, 0.1132], ["Ga", 0.6667, 0.3333, 0.1132], ["Ga", 0.8333, 0.6667, 0.1132], ["Ga", 0.8333, 0.1667, 0.1132], ["N", 0.1667, 0.6667, 0.1272], ["N", 0.3333, 1.0, 0.1272], ["N", 0.1667, 0.1667, 0.1272], ["N", 0.3333, 0.5, 0.1272], ["N", 0.5, 0.8333, 0.1272], ["N", 0.5, 0.3333, 0.1272], ["N", 0.6667, 0.6667, 0.1272], ["N", 0.8333, 1.0, 0.1272], ["N", 0.6667, 0.1667, 0.1272], ["N", 0.8333, 0.5, 0.1272], ["N", 0.0, 0.8333, 0.1272], ["N", 1.0, 0.3333, 0.1272], ["Ga", 0.1667, 0.6667, 0.1698], ["Ga", 0.3333, 1.0, 0.1698], ["Ga", 0.1667, 0.1667, 0.1698], ["Ga", 0.3333, 0.5, 0.1698], ["Ga", 0.5, 0.8333, 0.1698], ["Ga", 0.5, 0.3333, 0.1698], ["Ga", 0.6667, 0.6667, 0.1698], ["Ga", 0.8333, 1.0, 0.1698], ["Ga", 0.6667, 0.1667, 0.1698], ["Ga", 0.8333, 0.5, 0.1698], ["Ga", 0.0, 0.8333, 0.1698], ["Ga", 1.0, 0.3333, 0.1698], ["N", 0.0, 0.5, 0.1838], ["N", 0.1667, 0.8333, 0.1838], ["N", 0.0, 0.0, 0.1838], ["N", 0.1667, 0.3333, 0.1838], ["N", 0.3333, 0.6667, 0.1838], ["N", 0.3333, 0.1667, 0.1838], ["N", 0.5, 0.5, 0.1838], ["N", 0.6667, 0.8333, 0.1838], ["N", 0.5, 0.0, 0.1838], ["N", 0.6667, 0.3333, 0.1838], ["N", 0.8333, 0.6667, 0.1838], ["N", 0.8333, 0.1667, 0.1838], ["Ga", 0.0, 0.5, 0.2264], ["Ga", 0.1667, 0.8333, 0.2264], ["Ga", 0.0, 0.0, 0.2264], ["Ga", 0.1667, 0.3333, 0.2264], ["Ga", 0.3333, 0.6667, 0.2264], ["Ga", 0.3333, 0.1667, 0.2264], ["Ga", 0.5, 0.5, 0.2264], ["Ga", 0.6667, 0.8333, 0.2264], ["Ga", 0.5, 0.0, 0.2264], ["Ga", 0.6667, 0.3333, 0.2264], ["Ga", 0.8333, 0.6667, 0.2264], ["Ga", 0.8333, 0.1667, 0.2264], ["N", 0.1667, 0.6667, 0.2404], ["N", 0.3333, 1.0, 0.2404], ["N", 0.1667, 0.1667, 0.2404], ["N", 0.3333, 0.5, 0.2404], ["N", 0.5, 0.8333, 0.2404], ["N", 0.5, 0.3333, 0.2404], ["N", 0.6667, 0.6667, 0.2404], ["N", 0.8333, 1.0, 0.2404], ["N", 0.6667, 0.1667, 0.2404], ["N", 0.8333, 0.5, 0.2404], ["N", 0.0, 0.8333, 0.2404], ["N", 1.0, 0.3333, 0.2404], ["H", 0.3333, 1.0, 0.2626], ["H", 0.1667, 0.1667, 0.2626], ["H", 0.3333, 0.5, 0.2626], ["H", 0.5, 0.8333, 0.2626], ["H", 0.6667, 0.6667, 0.2626], ["H", 0.6667, 0.1667, 0.2626], ["H", 0.8333, 0.5, 0.2626], ["H", 0.0, 0.8333, 0.2626], ["H", 1.0, 0.3333, 0.2626], ["N", 0.2233, 0.8633, 0.6553], ["Zr", 0.6661, 0.1007, 0.6678], ["N", 0.902, 0.7001, 0.9166], ["O", 0.2632, 0.9649, 0.8135], ["O", 0.3061, 0.449, 0.7456], ["O", 0.6981, 0.6827, 0.8878], ["N", 0.9643, 0.8803, 0.8668], ["O", 0.9841, 0.4522, 0.6506], ["O", 0.9535, 0.9884, 0.7336], ["O", 0.465, 0.9034, 0.6911], ["N", 0.6205, 0.3936, 0.6901], ["O", 0.1634, 0.4028, 0.96], ["O", 0.8602, 0.7122, 0.7478], ["Si", 0.1738, 0.3286, 0.8297], ["O", 0.5036, 0.7229, 0.9073], ["Zr", 0.691, 0.2305, 0.9257], ["O", 0.9918, 0.6165, 0.8095], ["Zr", 0.76, 0.1082, 0.771], ["Si", 0.2271, 0.4907, 0.7713], ["O", 0.7093, 0.5194, 0.7954], ["O", 0.2677, 0.1043, 0.8642], ["Zr", 0.5491, 0.8923, 0.9396], ["O", 0.1714, 0.239, 0.8942], ["O", 0.4907, 0.9836, 0.643], ["Zr", 0.3127, 0.4568, 0.6933], ["Zr", 0.2624, 0.1371, 0.8203], ["Si", 0.1687, 0.8084, 0.735], ["O", 0.0001, 0.0427, 0.9655], ["O", 0.7819, 0.648, 0.6497], ["N", 0.648, 0.032, 0.908], ["O", 0.7729, 0.7467, 0.8212], ["Si", 0.7021, 0.0361, 0.8743], ["Si", 0.672, 0.3284, 0.7183], ["O", 0.8491, 0.5876, 0.8617], ["N", 0.48, 0.6351, 0.847], ["Si", 0.3664, 0.8465, 0.6611], ["O", 0.8237, 0.3134, 0.7793], ["N", 0.3483, 0.9089, 0.7409], ["Zr", 0.6365, 0.3027, 0.7926], ["O", 0.6962, 0.2598, 0.6467], ["Si", 0.8701, 0.7188, 0.8811], ["N", 0.5579, 0.0863, 0.7918], ["Zr", 0.5501, 0.5125, 0.8226], ["O", 0.4352, 0.291, 0.795], ["Si", 0.9335, 0.8344, 0.7244], ["O", 0.4973, 0.6072, 0.7035], ["O", 0.9202, 0.0275, 0.9145], ["Zr", 0.0986, 0.0232, 0.8969], ["Si", 0.7485, 0.4162, 0.8598], ["O", 0.2379, 0.9979, 0.9195], ["Zr", 0.3821, 0.3056, 0.75], ["O", 0.1678, 0.4974, 0.9113], ["Si", 0.501, 0.9769, 0.7237], ["O", 0.6847, 0.8832, 0.865], ["O", 0.8181, 0.7999, 0.6984], ["Zr", 0.6563, 0.5964, 0.6825], ["O", 0.8476, 0.4007, 0.7204], ["O", 0.3429, 0.1823, 0.9611], ["O", 0.6983, 0.331, 0.9608], ["N", 0.474, 0.0217, 0.9547], ["Si", 0.0272, 0.3582, 0.6696], ["O", 0.5155, 0.5385, 0.9602], ["O", 0.8222, 0.6398, 0.966], ["O", 0.6105, 0.0693, 0.8514], ["Zr", 0.3242, 0.8644, 0.7886], ["Si", 0.0583, 0.4411, 0.9395], ["N", 0.2634, 0.6272, 0.794], ["Si", 0.0235, 0.4833, 0.7248], ["O", 0.1557, 0.3462, 0.6533], ["O", 0.8668, 0.1281, 0.8656], ["N", 0.5806, 0.3201, 0.7482], ["O", 0.0819, 0.1496, 0.8283], ["O", 0.3786, 0.6963, 0.9573], ["Si", 0.027, 0.0636, 0.7652], ["N", 0.1002, 0.8858, 0.7135], ["O", 0.1007, 0.8097, 0.962], ["Zr", 0.1947, 0.0109, 0.6769], ["O", 0.0731, 0.465, 0.758], ["Si", 0.4545, 0.3173, 0.6749], ["N", 0.0372, 0.0109, 0.6547], ["N", 0.5821, 0.3776, 0.8525], ["N", 0.083, 0.3957, 0.8459], ["O", 0.1015, 0.652, 0.7205], ["Zr", 0.6931, 0.6582, 0.9352], ["Si", 0.9711, 0.6739, 0.9476], ["Zr", 0.9901, 0.4442, 0.8086], ["O", 0.3498, 0.6985, 0.6515], ["O", 0.7666, 0.3477, 0.8894], ["N", 0.3322, 0.2725, 0.7031], ["O", 0.6009, 0.1506, 0.7086], ["Si", 0.4189, 0.6742, 0.8145], ["O", 0.4917, 0.2073, 0.9134], ["Si", 0.594, 0.0016, 0.8189], ["O", 0.8903, 0.195, 0.6758], ["Zr", 0.4083, 0.303, 0.8787], ["O", 0.1183, 0.791, 0.7687], ["N", 0.4654, 0.459, 0.6562], ["Zr", 0.8751, 0.9515, 0.8317], ["Zr", 0.3528, 0.5296, 0.9315], ["O", 0.6336, 0.9766, 0.738], ["O", 0.9296, 0.3041, 0.9241], ["N", 0.7152, 0.9372, 0.6522], ["Zr", 0.0282, 0.2927, 0.8855], ["O", 0.9618, 0.1631, 0.7671], ["N", 0.3321, 0.3529, 0.8395], ["Zr", 0.8926, 0.7072, 0.7916], ["O", 0.7999, 0.3638, 0.8313], ["O", 0.7847, 0.098, 0.9604], ["Si", 0.3802, 0.0952, 0.938], ["O", 0.4753, 0.5928, 0.7925], ["Zr", 0.8753, 0.9914, 0.6782], ["Si", 0.5767, 0.7218, 0.8753], ["O", 0.4529, 0.4643, 0.9067], ["N", 0.7145, 0.8413, 0.9549], ["O", 0.1684, 0.3619, 0.7948], ["N", 0.7477, 0.0106, 0.8087], ["N", 0.4592, 0.84, 0.8172], ["O", 0.381, 0.1748, 0.6537], ["N", 0.0045, 0.5394, 0.9564], ["Si", 0.8629, 0.0095, 0.9474], ["O", 0.973, 0.9406, 0.7905], ["O", 0.198, 0.1408, 0.7663], ["N", 0.1038, 0.4272, 0.7016]]}, "structure_after_r2scan": {"lattice_angstrom": [[9.567, 5.524, 0.0], [-9.567, 5.524, 0.0], [0.0, 0.0, 45.885]], "sites_fractional": [["Ga", 0.999, 0.4951, 0.6124], ["Ga", 0.1695, 0.8312, 0.6143], ["Ga", 0.0082, 0.9987, 0.6132], ["Ga", 0.1688, 0.3321, 0.6128], ["Ga", 0.3353, 0.6646, 0.6111], ["Ga", 0.344, 0.1674, 0.6117], ["Ga", 0.4983, 0.4943, 0.6157], ["Ga", 0.6704, 0.8427, 0.6141], ["Ga", 0.4973, 0.9954, 0.6037], ["Ga", 0.6741, 0.326, 0.6114], ["Ga", 0.8269, 0.6626, 0.6121], ["Ga", 0.834, 0.1608, 0.6039], ["N", 0.1656, 0.6634, 0.5985], ["N", 0.3293, 0.9985, 0.5959], ["N", 0.1749, 0.1683, 0.5991], ["N", 0.3339, 0.4969, 0.5987], ["N", 0.5019, 0.8282, 0.5958], ["N", 0.5091, 0.3338, 0.5986], ["N", 0.6598, 0.6678, 0.599], ["N", 0.8432, 0.998, 0.5964], ["N", 0.6682, 0.1606, 0.5937], ["N", 0.8346, 0.4975, 0.5981], ["N", 0.0013, 0.8286, 0.5992], ["N", 0.0022, 0.3296, 0.5969], ["Ga", 0.1666, 0.667, 0.5557], ["Ga", 0.3305, 0.9998, 0.5541], ["Ga", 0.1676, 0.167, 0.5558], ["Ga", 0.3342, 0.4998, 0.5558], ["Ga", 0.5008, 0.8308, 0.5541], ["Ga", 0.5014, 0.3343, 0.5557], ["Ga", 0.6645, 0.6666, 0.5563], ["Ga", 0.8343, 0.9973, 0.5541], ["Ga", 0.6667, 0.1672, 0.5523], ["Ga", 0.8337, 0.5002, 0.5555], ["Ga", 0.0004, 0.8324, 0.5561], ["Ga", 0.0022, 0.3348, 0.5543], ["N", 0.0, 0.5, 0.5409], ["N", 0.1667, 0.8333, 0.5409], ["N", 0.0, 0.0, 0.5409], ["N", 0.1667, 0.3333, 0.5409], ["N", 0.3333, 0.6667, 0.5409], ["N", 0.3333, 0.1667, 0.5409], ["N", 0.5, 0.5, 0.5409], ["N", 0.6667, 0.8333, 0.5409], ["N", 0.5, 0.0, 0.5409], ["N", 0.6667, 0.3333, 0.5409], ["N", 0.8333, 0.6667, 0.5409], ["N", 0.8333, 0.1667, 0.5409], ["Ga", 0.0, 0.5, 0.4983], ["Ga", 0.1667, 0.8333, 0.4983], ["Ga", 0.0, 0.0, 0.4983], ["Ga", 0.1667, 0.3333, 0.4983], ["Ga", 0.3333, 0.6667, 0.4983], ["Ga", 0.3333, 0.1667, 0.4983], ["Ga", 0.5, 0.5, 0.4983], ["Ga", 0.6667, 0.8333, 0.4983], ["Ga", 0.5, 0.0, 0.4983], ["Ga", 0.6667, 0.3333, 0.4983], ["Ga", 0.8333, 0.6667, 0.4983], ["Ga", 0.8333, 0.1667, 0.4983], ["N", 0.1667, 0.6667, 0.4843], ["N", 0.3333, 1.0, 0.4843], ["N", 0.1667, 0.1667, 0.4843], ["N", 0.3333, 0.5, 0.4843], ["N", 0.5, 0.8333, 0.4843], ["N", 0.5, 0.3333, 0.4843], ["N", 0.6667, 0.6667, 0.4843], ["N", 0.8333, 1.0, 0.4843], ["N", 0.6667, 0.1667, 0.4843], ["N", 0.8333, 0.5, 0.4843], ["N", 0.0, 0.8333, 0.4843], ["N", 1.0, 0.3333, 0.4843], ["Ga", 0.1667, 0.6667, 0.4417], ["Ga", 0.3333, 1.0, 0.4417], ["Ga", 0.1667, 0.1667, 0.4417], ["Ga", 0.3333, 0.5, 0.4417], ["Ga", 0.5, 0.8333, 0.4417], ["Ga", 0.5, 0.3333, 0.4417], ["Ga", 0.6667, 0.6667, 0.4417], ["Ga", 0.8333, 1.0, 0.4417], ["Ga", 0.6667, 0.1667, 0.4417], ["Ga", 0.8333, 0.5, 0.4417], ["Ga", 0.0, 0.8333, 0.4417], ["Ga", 1.0, 0.3333, 0.4417], ["N", 0.0, 0.5, 0.4277], ["N", 0.1667, 0.8333, 0.4277], ["N", 0.0, 0.0, 0.4277], ["N", 0.1667, 0.3333, 0.4277], ["N", 0.3333, 0.6667, 0.4277], ["N", 0.3333, 0.1667, 0.4277], ["N", 0.5, 0.5, 0.4277], ["N", 0.6667, 0.8333, 0.4277], ["N", 0.5, 0.0, 0.4277], ["N", 0.6667, 0.3333, 0.4277], ["N", 0.8333, 0.6667, 0.4277], ["N", 0.8333, 0.1667, 0.4277], ["Ga", 0.0, 0.5, 0.3851], ["Ga", 0.1667, 0.8333, 0.3851], ["Ga", 0.0, 0.0, 0.3851], ["Ga", 0.1667, 0.3333, 0.3851], ["Ga", 0.3333, 0.6667, 0.3851], ["Ga", 0.3333, 0.1667, 0.3851], ["Ga", 0.5, 0.5, 0.3851], ["Ga", 0.6667, 0.8333, 0.3851], ["Ga", 0.5, 0.0, 0.3851], ["Ga", 0.6667, 0.3333, 0.3851], ["Ga", 0.8333, 0.6667, 0.3851], ["Ga", 0.8333, 0.1667, 0.3851], ["N", 0.1667, 0.6667, 0.3711], ["N", 0.3333, 1.0, 0.3711], ["N", 0.1667, 0.1667, 0.3711], ["N", 0.3333, 0.5, 0.3711], ["N", 0.5, 0.8333, 0.3711], ["N", 0.5, 0.3333, 0.3711], ["N", 0.6667, 0.6667, 0.3711], ["N", 0.8333, 1.0, 0.3711], ["N", 0.6667, 0.1667, 0.3711], ["N", 0.8333, 0.5, 0.3711], ["N", 0.0, 0.8333, 0.3711], ["N", 1.0, 0.3333, 0.3711], ["H", 0.3333, 1.0, 0.3489], ["H", 0.1667, 0.1667, 0.3489], ["H", 0.3333, 0.5, 0.3489], ["H", 0.5, 0.8333, 0.3489], ["H", 0.6667, 0.6667, 0.3489], ["H", 0.6667, 0.1667, 0.3489], ["H", 0.8333, 0.5, 0.3489], ["H", 0.0, 0.8333, 0.3489], ["H", 1.0, 0.3333, 0.3489], ["Ga", 0.9972, 0.5059, 0.9982], ["Ga", 0.1581, 0.8326, 0.9998], ["Ga", 0.0014, 0.0066, 0.0035], ["Ga", 0.1605, 0.3382, 0.9995], ["Ga", 0.3359, 0.6724, 0.9982], ["Ga", 0.3324, 0.1718, 0.0005], ["Ga", 0.4999, 0.5029, 0.0002], ["Ga", 0.6726, 0.8354, 0.9994], ["Ga", 0.4913, 0.0089, 0.9971], ["Ga", 0.6693, 0.3368, 0.9993], ["Ga", 0.8309, 0.6675, 0.0056], ["Ga", 0.8221, 0.1594, 0.0002], ["N", 0.1686, 0.6689, 0.0131], ["N", 0.325, 0.9997, 0.0137], ["N", 0.1695, 0.1775, 0.0145], ["N", 0.3317, 0.5033, 0.013], ["N", 0.5035, 0.8417, 0.0113], ["N", 0.5028, 0.3384, 0.0136], ["N", 0.663, 0.6685, 0.0152], ["N", 0.8299, 0.0004, 0.0159], ["N", 0.6602, 0.1659, 0.0139], ["N", 0.8342, 0.5006, 0.0155], ["N", 0.9971, 0.8377, 0.016], ["N", 0.9909, 0.3329, 0.0122], ["Ga", 0.1672, 0.6668, 0.0558], ["Ga", 0.3326, 0.9996, 0.0561], ["Ga", 0.168, 0.1691, 0.0568], ["Ga", 0.3331, 0.5006, 0.056], ["Ga", 0.501, 0.8354, 0.0551], ["Ga", 0.5012, 0.3343, 0.0562], ["Ga", 0.6654, 0.6672, 0.0573], ["Ga", 0.8322, 0.9998, 0.0574], ["Ga", 0.6653, 0.1661, 0.0561], ["Ga", 0.8336, 0.4985, 0.0572], ["Ga", 0.0007, 0.8345, 0.0577], ["Ga", 0.9983, 0.3332, 0.0557], ["N", 0.0, 0.5, 0.0706], ["N", 0.1667, 0.8333, 0.0706], ["N", 0.0, 0.0, 0.0706], ["N", 0.1667, 0.3333, 0.0706], ["N", 0.3333, 0.6667, 0.0706], ["N", 0.3333, 0.1667, 0.0706], ["N", 0.5, 0.5, 0.0706], ["N", 0.6667, 0.8333, 0.0706], ["N", 0.5, 0.0, 0.0706], ["N", 0.6667, 0.3333, 0.0706], ["N", 0.8333, 0.6667, 0.0706], ["N", 0.8333, 0.1667, 0.0706], ["Ga", 0.0, 0.5, 0.1132], ["Ga", 0.1667, 0.8333, 0.1132], ["Ga", 0.0, 0.0, 0.1132], ["Ga", 0.1667, 0.3333, 0.1132], ["Ga", 0.3333, 0.6667, 0.1132], ["Ga", 0.3333, 0.1667, 0.1132], ["Ga", 0.5, 0.5, 0.1132], ["Ga", 0.6667, 0.8333, 0.1132], ["Ga", 0.5, 0.0, 0.1132], ["Ga", 0.6667, 0.3333, 0.1132], ["Ga", 0.8333, 0.6667, 0.1132], ["Ga", 0.8333, 0.1667, 0.1132], ["N", 0.1667, 0.6667, 0.1272], ["N", 0.3333, 1.0, 0.1272], ["N", 0.1667, 0.1667, 0.1272], ["N", 0.3333, 0.5, 0.1272], ["N", 0.5, 0.8333, 0.1272], ["N", 0.5, 0.3333, 0.1272], ["N", 0.6667, 0.6667, 0.1272], ["N", 0.8333, 1.0, 0.1272], ["N", 0.6667, 0.1667, 0.1272], ["N", 0.8333, 0.5, 0.1272], ["N", 0.0, 0.8333, 0.1272], ["N", 1.0, 0.3333, 0.1272], ["Ga", 0.1667, 0.6667, 0.1698], ["Ga", 0.3333, 1.0, 0.1698], ["Ga", 0.1667, 0.1667, 0.1698], ["Ga", 0.3333, 0.5, 0.1698], ["Ga", 0.5, 0.8333, 0.1698], ["Ga", 0.5, 0.3333, 0.1698], ["Ga", 0.6667, 0.6667, 0.1698], ["Ga", 0.8333, 1.0, 0.1698], ["Ga", 0.6667, 0.1667, 0.1698], ["Ga", 0.8333, 0.5, 0.1698], ["Ga", 0.0, 0.8333, 0.1698], ["Ga", 1.0, 0.3333, 0.1698], ["N", 0.0, 0.5, 0.1838], ["N", 0.1667, 0.8333, 0.1838], ["N", 0.0, 0.0, 0.1838], ["N", 0.1667, 0.3333, 0.1838], ["N", 0.3333, 0.6667, 0.1838], ["N", 0.3333, 0.1667, 0.1838], ["N", 0.5, 0.5, 0.1838], ["N", 0.6667, 0.8333, 0.1838], ["N", 0.5, 0.0, 0.1838], ["N", 0.6667, 0.3333, 0.1838], ["N", 0.8333, 0.6667, 0.1838], ["N", 0.8333, 0.1667, 0.1838], ["Ga", 0.0, 0.5, 0.2264], ["Ga", 0.1667, 0.8333, 0.2264], ["Ga", 0.0, 0.0, 0.2264], ["Ga", 0.1667, 0.3333, 0.2264], ["Ga", 0.3333, 0.6667, 0.2264], ["Ga", 0.3333, 0.1667, 0.2264], ["Ga", 0.5, 0.5, 0.2264], ["Ga", 0.6667, 0.8333, 0.2264], ["Ga", 0.5, 0.0, 0.2264], ["Ga", 0.6667, 0.3333, 0.2264], ["Ga", 0.8333, 0.6667, 0.2264], ["Ga", 0.8333, 0.1667, 0.2264], ["N", 0.1667, 0.6667, 0.2404], ["N", 0.3333, 1.0, 0.2404], ["N", 0.1667, 0.1667, 0.2404], ["N", 0.3333, 0.5, 0.2404], ["N", 0.5, 0.8333, 0.2404], ["N", 0.5, 0.3333, 0.2404], ["N", 0.6667, 0.6667, 0.2404], ["N", 0.8333, 1.0, 0.2404], ["N", 0.6667, 0.1667, 0.2404], ["N", 0.8333, 0.5, 0.2404], ["N", 0.0, 0.8333, 0.2404], ["N", 1.0, 0.3333, 0.2404], ["H", 0.3333, 1.0, 0.2626], ["H", 0.1667, 0.1667, 0.2626], ["H", 0.3333, 0.5, 0.2626], ["H", 0.5, 0.8333, 0.2626], ["H", 0.6667, 0.6667, 0.2626], ["H", 0.6667, 0.1667, 0.2626], ["H", 0.8333, 0.5, 0.2626], ["H", 0.0, 0.8333, 0.2626], ["H", 1.0, 0.3333, 0.2626], ["N", 0.2194, 0.8608, 0.6554], ["Zr", 0.6603, 0.0969, 0.6687], ["N", 0.8996, 0.6987, 0.9164], ["O", 0.2478, 0.9448, 0.8141], ["O", 0.2987, 0.4393, 0.7446], ["O", 0.6917, 0.672, 0.8878], ["N", 0.9572, 0.8706, 0.8662], ["O", 0.9803, 0.4481, 0.6508], ["O", 0.9438, 0.9767, 0.7332], ["O", 0.4568, 0.8955, 0.6913], ["N", 0.6135, 0.3834, 0.6906], ["O", 0.1587, 0.3972, 0.9598], ["O", 0.8458, 0.6982, 0.7467], ["Si", 0.1683, 0.3147, 0.8287], ["O", 0.5006, 0.7137, 0.9077], ["Zr", 0.6879, 0.2225, 0.9261], ["O", 0.9801, 0.6054, 0.8095], ["Zr", 0.7506, 0.0953, 0.7712], ["Si", 0.2209, 0.4776, 0.7714], ["O", 0.6972, 0.5059, 0.7952], ["O", 0.2604, 0.0914, 0.8648], ["Zr", 0.541, 0.8849, 0.9396], ["O", 0.157, 0.2261, 0.8935], ["O", 0.4874, 0.9793, 0.6434], ["Zr", 0.3063, 0.4467, 0.6942], ["Zr", 0.2546, 0.1204, 0.8214], ["Si", 0.1576, 0.796, 0.7349], ["O", 0.9959, 0.0461, 0.9656], ["O", 0.777, 0.6401, 0.6497], ["N", 0.6415, 0.0224, 0.9081], ["O", 0.7642, 0.7338, 0.8214], ["Si", 0.6946, 0.0263, 0.8742], ["Si", 0.6626, 0.3183, 0.7192], ["O", 0.8425, 0.5752, 0.8624], ["N", 0.4709, 0.6235, 0.8474], ["Si", 0.3614, 0.8425, 0.6612], ["O", 0.8125, 0.2992, 0.7791], ["N", 0.337, 0.8957, 0.741], ["Zr", 0.6271, 0.2893, 0.7933], ["O", 0.6932, 0.2541, 0.6466], ["Si", 0.864, 0.7094, 0.8806], ["N", 0.5463, 0.0719, 0.7918], ["Zr", 0.5398, 0.5006, 0.8228], ["O", 0.4238, 0.2742, 0.795], ["Si", 0.9231, 0.8226, 0.7239], ["O", 0.4928, 0.5987, 0.7036], ["O", 0.9082, 0.0105, 0.9148], ["Zr", 0.0878, 0.0118, 0.897], ["Si", 0.7404, 0.4045, 0.8597], ["O", 0.2315, 0.9954, 0.9204], ["Zr", 0.3713, 0.2923, 0.7515], ["O", 0.163, 0.4913, 0.911], ["Si", 0.4912, 0.9662, 0.7242], ["O", 0.6778, 0.8729, 0.8651], ["O", 0.8113, 0.7924, 0.6974], ["Zr", 0.6509, 0.5872, 0.683], ["O", 0.8386, 0.3884, 0.721], ["O", 0.3432, 0.1813, 0.9614], ["O", 0.6949, 0.3281, 0.9605], ["N", 0.4701, 0.0173, 0.9549], ["Si", 0.0218, 0.3525, 0.6698], ["O", 0.515, 0.5362, 0.9599], ["O", 0.8196, 0.6382, 0.9657], ["O", 0.5996, 0.0556, 0.8515], ["Zr", 0.3118, 0.8493, 0.7888], ["Si", 0.0534, 0.4351, 0.9392], ["N", 0.2496, 0.6098, 0.7949], ["Si", 0.0142, 0.4703, 0.7255], ["O", 0.1507, 0.3416, 0.6533], ["O", 0.8594, 0.1194, 0.866], ["N", 0.5693, 0.3067, 0.7488], ["O", 0.0749, 0.1354, 0.8278], ["O", 0.3744, 0.6906, 0.9576], ["Si", 0.0173, 0.0502, 0.765], ["N", 0.0898, 0.8734, 0.713], ["O", 0.0967, 0.8059, 0.9621], ["Zr", 0.1884, 0.006, 0.6778], ["O", 0.0641, 0.4498, 0.7585], ["Si", 0.4481, 0.3082, 0.6753], ["N", 0.0324, 0.006, 0.6549], ["N", 0.5741, 0.3663, 0.8526], ["N", 0.0752, 0.3818, 0.8441], ["O", 0.0899, 0.6384, 0.721], ["Zr", 0.6919, 0.658, 0.9352], ["Si", 0.9684, 0.6706, 0.9472], ["Zr", 0.9829, 0.4359, 0.8077], ["O", 0.3463, 0.6955, 0.6511], ["O", 0.7599, 0.3345, 0.889], ["N", 0.3225, 0.2595, 0.7027], ["O", 0.5912, 0.1407, 0.7092], ["Si", 0.4071, 0.6601, 0.8151], ["O", 0.4877, 0.1997, 0.9134], ["Si", 0.5829, 0.9878, 0.819], ["O", 0.8845, 0.1897, 0.6756], ["Zr", 0.4008, 0.2906, 0.8791], ["O", 0.1052, 0.7779, 0.7684], ["N", 0.4606, 0.4503, 0.6564], ["Zr", 0.8653, 0.9391, 0.8312], ["Zr", 0.347, 0.5226, 0.9313], ["O", 0.6242, 0.9646, 0.7378], ["O", 0.9245, 0.2984, 0.9239], ["N", 0.7131, 0.9366, 0.6517], ["Zr", 0.0222, 0.2885, 0.8844], ["O", 0.953, 0.1507, 0.7675], ["N", 0.3253, 0.339, 0.8399], ["Zr", 0.8801, 0.6933, 0.791], ["O", 0.7909, 0.3527, 0.831], ["O", 0.7809, 0.0977, 0.9604], ["Si", 0.3762, 0.0912, 0.9382], ["O", 0.4641, 0.5796, 0.7927], ["Zr", 0.8701, 0.9858, 0.6784], ["Si", 0.5703, 0.7116, 0.8752], ["O", 0.4402, 0.4502, 0.9069], ["N", 0.7089, 0.8393, 0.9559], ["O", 0.1751, 0.3461, 0.7935], ["N", 0.7379, 0.9985, 0.809], ["N", 0.4479, 0.826, 0.8171], ["O", 0.3763, 0.1677, 0.6534], ["N", 0.0022, 0.5359, 0.9561], ["Si", 0.8562, 0.0058, 0.9475], ["O", 0.9597, 0.9257, 0.7898], ["O", 0.1873, 0.1226, 0.765], ["N", 0.0964, 0.4166, 0.702]]}, "definitions": "The barrier for holes is the channel's valence edge less the insulator's, and that for electrons is the insulator's conduction edge less the channel's. By our own rule, the glass's valence edge passes over one filled level for every 20 anions, which in oxides usually puts it 0.2 to 0.7 eV under the highest, and with nitrogen can put it further. Its conduction edge passes over up to as many empty levels that are spread over fewer than ten atoms.", "run_times": ["r²SCAN and HSE06 on the channel's crystal (4 atoms): 11 s on 16 vCPUs (Intel Xeon).", "melt, quench and vibrations of the glass with PET-MAD, 6 runs (115 atoms): 1,240 to 1,887 s each on 4 vCPUs (Intel Xeon).", "r²SCAN relaxation of the glass in the DFT code, 6 runs (115 atoms): 171 to 528 s each on 16 vCPUs (AMD EPYC, Intel Xeon).", "levels of the glass in the DFT code, once with HSE06 and twice with dielectric-dependent PBE0, 6 runs (115 atoms): 303 to 547 s each on 16 vCPUs (Intel Xeon).", "melt and quench of the insulator on the channel with PET-MAD, 10 runs (291 atoms): 692 to 2,267 s each on 16 vCPUs (AMD EPYC, Intel Xeon).", "r²SCAN relaxation of the stack in the DFT code, 10 runs (381 atoms): 394 to 771 s each on 16 vCPUs (AMD EPYC, Intel Xeon)."]}